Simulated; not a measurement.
{"material": "amorphous SiO₂/largely crystalline HfO₂ with an oxide layer of 50% Be and 50% La, at 3.6×10¹⁴ cations/cm²", "family": "thinner and thicker dipole layers between amorphous silica and largely crystalline hafnia", "design": {"dopant": "La", "codopant": "Be", "share": 50, "cations": 4}, "added_cations_1e14_per_cm2": {"Be": 1.81, "La": 1.81}, "method": "Learned potentials made this structure. NEP89 quenched the two films, and PET-MAD relaxed them, and then, with every mass set to 25 u, melted the middle of the stack at 5000 K, held it at 3200 K for 4.5 ps, cooled it to 1400 K in 9 ps and then to 100 K, and relaxed it. r²SCAN in our DFT code at 500 eV (PAW, Γ point, dipole correction) then relaxed it for up to 12 steps, towards 0.12 eV/Å. Atoms tagged 0 stayed where the potentials put them, and those tagged 2 moved as one body. The undoped stacks' and crystalline oxides' values were calculated beforehand in our DFT code, with the same PAW files. A threshold shift is the vacuum step of a blank, which is the same stack with a layer of HfO₂, less this stack's. The blank's layer has as many cations as this one. What HSE06 adds to the blank is taken from a blank with eight. No cell was tested for whether bonds still join the silica to the hafnia.", "check_against_measurements": {"summary": "At these doses this method failed its check, on La, Al and Y. With 4 cations their shifts from the blank were 0.165 V off (root mean square), where predicting no shift gives 0.166, and with 12 they were 0.37 V off, against 0.29. From the stack with no layer, which wasn't the check's zero, they were 0.05 and 0.20 V off. At both doses the three came out in the measured order, and differences between them were 0.04 and 0.31 V off, against 0.26 and 0.47 for predicting none. The measured values were interpolated or scaled from other doses. The other elements, and the gap, thickness and energy, are unchecked.", "properties": {}}, "limits": "There is no silicon channel, gate metal or fixed charge, and the layer was put at the interface by hand. The potentials have no explicit long-range electrostatics. PET-MAD's energies favour large dipoles more than r²SCAN's do, so it probably exaggerates differences between layers. The slab's free faces can set its gap. The melt's height is fixed by an assumed volume for each oxide, which the added thickness mostly repeats.", "zero_of_the_shifts": "The blank only adds HfO₂ to HfO₂, which should shift nothing, yet its vacuum step lies 0.21 ± 0.05 V from that of the stack with no layer, for an unknown cause. So the zero of these shifts is unsure by about that much, and those from the blank were mostly more negative than the measured ones.", "cells": 127, "threshold_shift_V": {"mean": -0.301, "standard_error": 0.077}, "added_thickness_angstrom": {"mean": 1.045, "standard_error": 0.025}, "slab_gap_r2SCAN_plus_HSE06_opening_eV": {"mean": 5.019, "standard_error": 0.053}, "energy_per_cation_from_crystalline_oxide_eV": {"mean": -0.011, "standard_error": 0.064}, "single_cells_shifts_V": [0.45, -0.26, -0.82, 1.1, 0.61, 1.23, 0.03, 0.17, -1.65, -1.44, 0.04, -0.35, -1.34, -1.92, -1.48, 0.58, -0.95, -0.26, -0.22, -0.1, -1.27, -0.98, -0.67, 1.52, 0.12, 0.94, 0.93, -0.88, -0.41, -1.43, -0.7, -0.7, -2.09, 0.69, -0.7, -1.61, 1.38, -0.67, -1.04, -0.94, 0.66, -0.53, -0.49, 1.14, 0.03, -1.34, -1.26, -1.42, -0.39, -0.88, -1.14, 0.08, 0.08, 0.27, -0.63, -0.97, -1.1, -0.11, 0.26, -0.89, -0.22, -0.65, -0.75, 0.13, -0.54, -1.94, -0.65, 0.47, 0.49, -0.47, -0.44, 1.6, 0.33, -1.17, -0.31, 0.53, -0.74, 0.39, -0.97, 0.42, -0.59, 0.89, -0.2, -0.01, -0.97, -0.24, -0.14, 0.08, 0.41, 0.88, 0.33, -0.58, 1.42, -0.37, 1.05, -0.62, -0.52, -1.05, -0.83, -0.47, -2.15, -0.2, -0.81, -0.17, -0.68, 0.05, -2.55, 0.45, 1.37, 0.3, -0.41, -1.19, 0.08, -1.14, -0.43, -0.12, -1.73, -0.27, -0.34, 1.53, -1.37, 0.03, 1.24, -1.0, -0.19, 0.92, 0.3], "report": "Means over 127 cells, each ± its standard error. Learned potentials melted, quenched and relaxed them, and r²SCAN relaxed their middles further.\nLeft out: 1 because an atom of the melt reached an outer face.\nThreshold shift from the blank: −0.30 ± 0.08 V. Single cells scatter by 0.86 V, with quartiles of −0.89, −0.35 and +0.29 V.\nThat is a dipole of −0.22 ± 0.06 D for each added cation, counted positive where the hafnia's side is positive.\nFrom the stack with no layer, the shift would be −0.09 ± 0.07 V. At this dose that zero came nearer the measurements, on the three elements that were compared.\nFormal ionic charges on the same atoms, with no electronic screening, would give −0.81 ± 0.33 V from the blank.\nIn 4 of the cells, HSE06 at fixed atoms moves the shift by +0.01 ± 0.01 V. That isn't included.\nNo measured shift was compared for Be.\nMeasured with La alone, in other stacks: −55 mV for each 10¹⁴/cm² (Suarez-Segovia et al., IEEE Electron Device Letters), and −0.35 V from a cap of unknown dose (Sato et al., VLSI Symposium 2008).\nBe: effective coordination number 3.1, with Be–O bonds of 1.57 Å. Of its oxygens, 46% also bind Si and 65% Hf. Its depths have a standard deviation of 2.1 Å.\nLa: effective coordination number 4.8, with La–O bonds of 2.40 Å. Of its oxygens, 47% also bind Si and 68% Hf. Its depths have a standard deviation of 1.6 Å.\nAgainst the stack with no layer, Si–O–Si bridges change by −1.8 ± 0.2 a cell, and oxygens on just one Si by +3.6 ± 0.4. Against the blank, whose HfO₂ itself opens about two bridges, they change by −0.3 ± 0.2 and +0.5 ± 0.3.\nThickness added to the stack with no layer: +1.05 ± 0.02 Å. The melt was held 1.01 Å taller, by an assumed 27.9 Å³ for each added cation with its oxygen, so this thickness mostly repeats an input.\nGap of the whole slab: 5.02 ± 0.05 eV, against 5.13 in the blank. It is r²SCAN's mean of 3.95 eV, plus the 1.07 eV that HSE06 adds in 4 of the cells.\nIn r²SCAN the highest filled state lies 94% on O, with 30% in the two unmelted outer layers. In r²SCAN the lowest empty state lies 43% on Hf, 41% on O, 11% on La, with 55% in the two unmelted outer layers. A state's shares are as our DFT code divides it among the atoms, and another division would give other shares.\nEnergy to take in a cation from BeO (space group 186, relaxed in r²SCAN in VASP) and La₂O₃ (space group 164, relaxed in r²SCAN in VASP): −0.01 ± 0.06 eV. It includes what the fast quench leaves in the glass.\nThe blank's layer has as many cations as this one. What HSE06 adds to the blank is taken from a blank with eight. No cell was tested for whether bonds still join the silica to the hafnia.\nr²SCAN's root mean square force on the melted atoms was 0.18 eV/Å before it relaxed them. The largest force left in a cell has a median of 0.10 eV/Å, and is at most 1.82.", "run_times": ["melt and quench of 2 cells with the learned potential PET-MAD, 64 runs (153 atoms): 1,815 to 4,744 s each on 4 vCPUs (AMD EPYC, Intel Xeon).", "r²SCAN relaxation in our DFT code, 127 runs (153 atoms): 96 to 649 s each on 16 vCPUs (AMD EPYC, Intel Xeon).", "HSE06 single point in our DFT code, 4 runs (153 atoms): 370 to 755 s each on 16 vCPUs (AMD EPYC, Intel Xeon)."]}